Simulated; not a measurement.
{"formula": "SrCaZn2", "space_group": "Pmc2_1", "property": "optical response and colour of a metal", "method": {"name": "r²SCAN", "program": "dft", "known_error": "In our tests on 21 metals, its reflectance near 633 nm missed the measured one by 4 percentage points in the median, but by 19 to 28 in copper, TiN and AuAl₂, and in an earlier test by 38 in VN."}, "notes": ["The spectrum is that of independent particles, without local fields or spin–orbit coupling. The free electrons' damping isn't calculated, but taken as 0.1 eV. The transitions between bands are smeared by 0.1 eV, and their lifetimes, which would smooth peaks and dips, are left out.", "A reflectance is a flat surface's at normal incidence, and the colour is that of its mirror reflection in daylight. They and ε are means over polarisations. The film is free-standing and has that mean ε, and the sunlight is AM1.5G. The sphere is far smaller than the wavelength, and a value for a range is a mean over photon energy.", "The lowest plasmon is taken as the first energy at which ε₁ rises through zero with an ε₂ under 2, or under 5 if that zero is sharp. The strongest peak of energy loss can lie far higher. Over 8 eV ε₁ often grazes zero, so the plasmon can be many eV wide, and another zero could have counted. Its energy hasn't been tested against measurement."], "caution": "The crystal's structure or ground state is in some doubt; see the notes after the results.", "structure": {"cell": {"a": 4.431, "b": 6.145, "c": 8.518}, "sites": [["Sr", "2a", 0, 0.137, 0], ["Ca", "2b", 0.5, 0.3647, 0.3582], ["Zn", "2a", 0, 0.3592, 0.6488], ["Zn", "2b", 0.5, 0.1681, 0.7001]], "relaxed_in": "r²SCAN", "starting_structure": "a calculated one from the Materials Project"}, "values": {"unscreened_plasma_energy_of_free_electrons_eV": 3.79, "least_unscreened_plasma_energy_over_polarisations_eV": 2.56, "polarisation_of_plasmon_and_onset": "along a", "lowest_plasmon_eV": 9.97, "interband_onset_eV": null, "reflectance_percent": {"450 nm": 60, "550 nm": 69, "633 nm": 71, "650 nm": 72}, "permittivity_at_633_nm": {"ε1": -9.4, "ε2": 7.4}, "interband_ε2": {"0.5 eV": 79, "0.75 eV": 41, "1 eV": 30, "1.25 eV": 19, "1.5 eV": 13, "2 eV": 7.1, "3 eV": 3.0, "5 eV": 3.7}, "plasmonic_quality_−ε1/ε2_at_633_nm": 1.3, "colour_CIELAB": {"L*": 86, "a*": -3, "b*": 8, "C*": 8}, "sunlight_absorbed_by_an_opaque_piece_percent": 29, "daylight_through_a_10_nm_film_percent": 49, "width_of_hyperbolic_range_eV": 0.0, "absorption_of_a_small_sphere_in_water_um2_per_um3": {"400 to 700 nm": 50, "700 to 1350 nm": 4.7}, "mean_interband_ε2_from_800_to_2500_nm": 32}, "ground_state": {"method": "r²SCAN", "program": "dft", "energy_above_hull_meV_per_atom": 20, "magnetic_order": "none"}, "notes_on_the_results": {"notes": ["The free electrons' plasma energy is 3.79 eV (5.3 along a, 2.6 along b and 2.9 along c). The plasmon is given for light polarised along a, where the crystal conducts best. That polarisation's ε₁ first rises through zero at 3.87 eV, but with an ε₂ of 2.5 that is too damped to count as a plasmon. With such a loss a zero counts only if its width is under a fifth of its energy, and this one's width is 1.06 eV. The lowest zero that is sharp, or has little loss, is the plasmon at 9.97 eV.", "Up to 8 eV, the mean ε₂ of the transitions between bands has local peaks of 4.5 at 3.2 eV and 3.9 at 4.8 eV. For light polarised along a, the ε₂ of the transitions between bands is already over 1 at 0.3 eV, the lowest energy that is looked at, so no onset is given. A clear window, in which it stays under 1 just above the plasmon, is looked for only where the plasmon lies under 5 eV.", "At 633 nm, by axis, ε is −13 + 4.4i along a, −8.7 + 12i along b and −6.8 + 6.0i along c. Depending on the polarisation, it reflects 85% along a, 64% along b and 65% along c, a contrast of 21 points.", "Between 0.5 and 5 eV, a small sphere of it in water absorbs with its most prominent peak at 2.88 eV, where its cross-section for each volume is 100 μm² per μm³ and ε is −3.6 + 2.1i for the polarisation that absorbs most. The sphere's plasmon needs ε₁ near −3.5 and a small ε₂.", "From 3.85 eV to 4.87 eV, ε₁ is negative for one polarisation and positive for another. But to count as hyperbolic it has to be larger in size than ε₂ in both, and no such range is 0.05 eV wide. Within that stretch it comes nearest at 4.12 eV, where ε is 0.43 + 4.0i along a, −1.8 + 3.1i along b and 0.99 + 3.4i along c.", "The remaining notes are on the crystal's structure and ground state.", "Learned potentials relaxed some other structures of this formula and put them higher, and DFT didn't calculate them, so one may still be lower."]}, "run_times": {"this_property": ["r²SCAN single point with independent-particle optics (8 atoms, 280 k-points, 140-point k-mesh for the optics, 130 bands, k·p interpolation between the k-points): 82 s on 4 vCPUs (AMD EPYC)."]}}